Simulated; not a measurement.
{"material": "amorphous Si₅₆Li₂₉Y₁₅ oxide", "family": "silicate glasses and oxynitrides", "design": {"base": "Si", "second": "Y", "second_percent": 15, "third": "Li", "third_percent": 29, "fourth": null, "fourth_percent": 0, "nitrogen": 0}, "nominal_atomic_percent": {"Li": 11.65, "O": 59.84, "Si": 22.49, "Y": 6.02}, "method": "One cell of this glass, which learned potentials quenched from the melt and DFT then relaxed. One cell's values scatter about the glass's. Springs kept the hot anions from pairing. So fast a quench leaves more disorder than a real glass has, and the composition may really crystallise or unmix. VASP then calculated the cells in r²SCAN+rVV10 at one k-point, without spin. A cell counts as relaxed if no force is over 0.15 eV/Å. A learned potential proposes how the ions follow a strain or a field, and directions in which it slides are pinned. That can leave one cell's modulus a fifth too high. The moduli are Voigt's averages, an upper bound. Neighbours are counted within 1.32 times the cation's usual distance to its three nearest anions, and their means are over the cations. The mean bond length averages each kind of bond's median. The formation energy is from the elements' crystals and molecules, whose runs had their own cutoff and k-meshes, with no correction. The electrons' responses are plain r²SCAN's. The spectrum is of independent electrons on a finer mesh, with the empty bands raised by HSE06's shift. Tauc's line is fitted where α is 30,000 to 200,000 per cm, and no gap is given where it ends well below the cells' lowest transitions. The index is at 633 nm, from ε∞ in a finite field, with that spectrum's dispersion.", "check_against_measurements": {"summary": "Against measurements on dense films and bulk glasses of oxides and oxynitrides, this method's mean error, and its root-mean-square error in a change, were: density 1% low and 5% (45 cases); Young's modulus 18% low and 21% (29 cases); index 1% high and 3% (34 cases); dielectric constant κ 3% low and 37% (76 cases); Tauc gap 13% low and 23% (31 cases, and 1 with no value). Over amorphous materials of all sorts, they were 1% high and 2% for 50 bond lengths, and 1% high and 13% for 53 coordination numbers. No formation energy or thermal conductivity was compared.", "properties": {"density": {"bar": "met", "least_change_taken_as_resolved": "12%"}, "Young's modulus": {"bar": "missed, with an error in a change of 21% (23% among films), against a bar of 11% and 64% for predicting no change", "least_change_taken_as_resolved": "26%"}, "refractive index": {"bar": "missed, with an error in a change of 4.1% among films, against a bar of 3.5% and 19% for predicting no change", "least_change_taken_as_resolved": "7%"}, "dielectric constant κ": {"bar": "missed, with an error in a change of 37% (45% among films), against a bar of 15% and 90% for predicting no change", "least_change_taken_as_resolved": "57%"}, "Tauc gap": {"bar": "missed, with an error in a change of 23%, against a bar of 9% and 39% for predicting no change", "least_change_taken_as_resolved": "26%"}, "mean bond length": {"bar": "missed, with an error in a change of 2.7% among films, against a bar of 2% and 22% for predicting no change", "least_change_taken_as_resolved": "4%"}, "mean coordination number": {"bar": "missed, with an error in a change of 13% (15% among films), against a bar of 10% and 69% for predicting no change", "least_change_taken_as_resolved": "17%"}}}, "atoms_in_the_cell": {"Li": 12, "O": 61, "Si": 23, "Y": 6}, "density_g_per_cm3": 2.922, "youngs_modulus_gpa": 85.35, "mean_coordination": 4.39, "mean_bond_length_angstrom": 1.871, "formation_energy_ev_per_atom": -3.02, "static_dielectric_constant": 7.853, "refractive_index": 1.613, "tauc_gap_ev": 6.499, "bulk_modulus_gpa": 56.673, "shear_modulus_gpa": 34.167, "electronic_dielectric_constant": 2.565, "hse06_gap_between_levels_at_gamma_ev": 5.827, "failures": [], "structure_from_the_learned_potential": {"cubic_cell_side_angstrom": 10.882, "positions_angstrom": {"Li": [[0.63, 1.64, 3.644], [8.32, 7.127, 5.023], [8.594, 9.902, 10.379], [8.935, 0.896, 8.444], [1.299, 3.69, 9.483], [9.75, 1.45, 0.876], [2.126, 6.89, 9.721], [8.824, 1.269, 5.789], [7.996, 7.254, 10.721], [3.578, 10.463, 7.361], [0.856, 7.177, 4.218], [3.373, 1.892, 3.7]], "O": [[2.952, 9.353, 5.845], [2.835, 7.009, 4.45], [2.839, 3.548, 3.054], [10.312, 4.765, 1.164], [2.091, 0.859, 4.752], [5.429, 5.287, 9.705], [7.398, 0.68, 0.279], [9.922, 0.327, 10.202], [3.016, 1.014, 1.757], [1.209, 9.459, 3.892], [4.752, 7.442, 6.279], [7.216, 9.773, 2.325], [6.09, 2.942, 10.876], [5.038, 2.555, 4.2], [6.155, 7.331, 0.496], [9.016, 8.567, 9.137], [2.716, 9.271, 1.374], [10.158, 8.23, 5.193], [0.6, 5.261, 6.146], [0.206, 2.951, 4.893], [7.627, 4.135, 7.028], [0.242, 10.613, 7.966], [9.135, 4.849, 5.003], [7.874, 0.019, 7.184], [7.71, 2.226, 8.977], [3.939, 3.679, 6.474], [6.387, 0.37, 5.086], [4.677, 5.872, 2.719], [0.655, 8.153, 10.114], [3.701, 7.083, 10.601], [2.961, 1.33, 7.351], [9.538, 2.357, 7.183], [8.094, 7.459, 3.146], [5.113, 10.588, 1.206], [10.597, 7.13, 7.829], [1.921, 5.323, 1.41], [5.68, 7.698, 8.76], [3.809, 10.158, 3.516], [1.664, 2.864, 0.651], [2.205, 7.166, 7.025], [10.246, 10.87, 5.363], [9.643, 6.321, 10.289], [9.288, 4.247, 9.19], [5.466, 9.79, 7.183], [0.393, 0.829, 1.861], [1.584, 0.262, 10.517], [5.545, 1.542, 7.256], [4.208, 2.994, 9.017], [7.772, 5.253, 0.581], [7.664, 2.599, 4.841], [9.721, 9.658, 3.018], [9.058, 8.659, 0.865], [7.385, 8.01, 6.596], [0.709, 2.076, 8.873], [3.946, 4.038, 0.57], [6.595, 5.02, 4.596], [8.778, 2.961, 0.389], [1.437, 5.376, 8.77], [0.648, 7.302, 2.071], [0.334, 5.317, 3.585], [6.746, 1.389, 2.665]], "Si": [[9.151, 4.742, 10.816], [0.397, 0.583, 9.354], [5.23, 6.876, 10.128], [10.734, 4.495, 4.92], [1.629, 1.268, 0.939], [8.484, 8.785, 2.35], [7.7, 4.165, 5.394], [0.412, 5.701, 1.999], [2.522, 10.23, 4.53], [4.136, 2.435, 7.462], [10.227, 7.513, 9.417], [6.339, 0.233, 6.727], [1.0, 6.13, 7.462], [3.195, 7.688, 5.858], [6.387, 1.749, 4.211], [8.603, 3.314, 8.07], [10.529, 9.598, 4.426], [2.677, 3.862, 1.51], [7.502, 2.259, 10.591], [3.682, 10.418, 1.904], [5.912, 8.164, 7.217], [4.924, 3.837, 10.183], [6.596, 0.177, 1.624]], "Y": [[9.329, 9.158, 7.086], [0.824, 1.586, 6.654], [3.219, 7.136, 1.879], [6.74, 5.978, 2.247], [4.308, 4.612, 4.54], [0.38, 9.307, 1.049]]}}, "structure_relaxed_by_dft": {"cubic_cell_side_angstrom": 10.835, "positions_angstrom": {"Li": [[0.572, 1.548, 3.662], [8.339, 7.055, 5.002], [8.517, 9.85, 10.316], [8.946, 0.888, 8.348], [1.247, 3.67, 9.534], [9.695, 1.399, 0.937], [2.125, 6.886, 9.628], [8.812, 1.292, 5.698], [7.948, 7.207, 10.688], [3.543, 10.376, 7.419], [0.845, 7.183, 4.18], [3.336, 1.921, 3.691]], "O": [[2.946, 9.306, 5.84], [2.809, 6.96, 4.445], [2.783, 3.574, 3.067], [10.292, 4.731, 1.153], [2.116, 0.864, 4.752], [5.436, 5.252, 9.671], [7.409, 0.639, 0.279], [9.942, 0.242, 10.234], [3.032, 1.047, 1.769], [1.235, 9.42, 3.857], [4.735, 7.381, 6.261], [7.159, 9.705, 2.356], [6.074, 2.884, 0.005], [5.008, 2.596, 4.152], [6.121, 7.291, 0.526], [8.956, 8.517, 9.073], [2.696, 9.266, 1.336], [10.136, 8.207, 5.154], [0.622, 5.192, 6.12], [0.172, 2.932, 4.827], [7.547, 4.127, 7.018], [0.209, 10.578, 7.922], [9.079, 4.864, 5.009], [7.854, 0.031, 7.105], [7.699, 2.185, 8.934], [3.864, 3.647, 6.46], [6.324, 0.384, 5.039], [4.637, 5.87, 2.721], [0.652, 8.127, 10.033], [3.685, 7.058, 10.532], [2.93, 1.294, 7.381], [9.494, 2.383, 7.11], [8.09, 7.389, 3.129], [5.101, 10.549, 1.16], [10.534, 7.059, 7.777], [1.92, 5.342, 1.401], [5.696, 7.654, 8.727], [3.824, 10.092, 3.492], [1.677, 2.884, 0.634], [2.203, 7.115, 7.028], [10.24, 0.038, 5.28], [9.597, 6.285, 10.256], [9.235, 4.229, 9.153], [5.454, 9.738, 7.154], [0.42, 0.832, 1.856], [1.639, 0.293, 10.453], [5.515, 1.542, 7.225], [4.188, 2.976, 9.007], [7.732, 5.195, 0.603], [7.623, 2.623, 4.796], [9.685, 9.623, 2.974], [8.99, 8.61, 0.839], [7.372, 7.957, 6.542], [0.645, 2.08, 8.854], [3.968, 4.036, 0.613], [6.53, 5.037, 4.609], [8.768, 2.924, 0.392], [1.423, 5.319, 8.751], [0.621, 7.313, 2.049], [0.307, 5.334, 3.569], [6.73, 1.395, 2.633]], "Si": [[9.116, 4.704, 10.78], [0.412, 0.569, 9.324], [5.222, 6.841, 10.087], [10.674, 4.48, 4.884], [1.65, 1.289, 0.932], [8.443, 8.729, 2.335], [7.64, 4.173, 5.387], [0.404, 5.71, 1.981], [2.542, 10.187, 4.517], [4.098, 2.411, 7.457], [10.17, 7.466, 9.363], [6.307, 0.236, 6.681], [0.994, 6.07, 7.434], [3.178, 7.645, 5.85], [6.344, 1.768, 4.171], [8.553, 3.304, 8.029], [10.507, 9.574, 4.376], [2.669, 3.883, 1.518], [7.491, 2.216, 10.548], [3.68, 10.391, 1.884], [5.904, 8.113, 7.178], [4.92, 3.809, 10.164], [6.581, 0.158, 1.618]], "Y": [[9.287, 9.109, 7.038], [0.831, 1.625, 6.625], [3.216, 7.145, 1.855], [6.7, 5.916, 2.278], [4.232, 4.639, 4.549], [0.357, 9.313, 0.996]]}}, "run_times": ["melt and quench on the learned potential PET-MAD-S 1.6 (with VASP's single points, to correct its pressure), 6 runs (100 to 102 atoms): 3,587 to 6,540 s each on 4 vCPUs (AMD EPYC, Intel Xeon).", "r²SCAN+rVV10 relaxation in VASP, 6 runs (100 to 102 atoms): 221 to 1,115 s each on 16 vCPUs (AMD EPYC, Intel Xeon).", "r²SCAN response to a field in VASP, 4 runs (102 atoms): 1,320 to 1,539 s each on 16 vCPUs (AMD EPYC, Intel Xeon).", "r²SCAN+rVV10 force constants in VASP, 4 runs (102 atoms): 397 to 721 s each on 16 vCPUs (AMD EPYC, Intel Xeon).", "r²SCAN+rVV10 elastic constants in VASP, 6 runs (100 to 102 atoms): 611 to 1,401 s each on 16 vCPUs (AMD EPYC, Intel Xeon).", "HSE06 levels in VASP, 4 runs (102 atoms): 133 to 190 s each on 16 vCPUs (AMD EPYC).", "r²SCAN optical spectrum in VASP, 4 runs (102 atoms): 588 to 1,184 s each on 16 vCPUs (AMD EPYC, Intel Xeon)."]}